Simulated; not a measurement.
{"formula": "TlFe(PO4)2", "space_group": "C2/m", "property": "electric field gradients and quadrupole couplings", "method": {"name": "r²SCAN+U (U = 2.5 eV on Fe)", "program": "dft", "known_error": "In our tests on 74 crystals, none a known magnet or with a U, 83 quadrupole couplings lay typically 10% from the measured ones, but small ones can be far off, and in four salts with nearly degenerate d orbitals Fe's Mössbauer splittings were mostly 1.6 to 3 times too large."}, "notes": ["The gradients are for atoms at rest. Vzz is the tensor's principal value of largest size. A coupling is the size of eQVzz/h, for the isotope's tabulated quadrupole moment Q (Stone, IAEA, INDC(NDS)-0833, 2021). A site's number counts its element's sites in the structure's order.", "Spin–orbit coupling is left out, which can move the gradients at and beside Tl. In our tests it moved some heavy elements' by next to nothing, and Bi's in Bi₂Se₃ by over half.", "We haven't compared a gradient at Tl with measurement, so the known error doesn't cover it.", "The gradients are those of the magnetic state, whose order, uneven filling of the orbitals or slight distortion can give a site a gradient or an asymmetry that the structure's symmetry forbids. Where it makes a site's atoms differ, the largest is given. An NQR line leaves out the hyperfine field of that order, which would split it.", "The remaining notes are on the crystal's structure and ground state.", "In our tests on oxides, the gap in r²SCAN with a U missed measured ones by 0.5 eV on average, and was about as often too wide as too narrow.", "r²SCAN+U can choose the wrong magnetic order, or give one to a crystal that really has none."], "caution": "Some of these results are doubtful; see the notes after them.", "structure": {"cell": {"a": 7.991, "b": 5.318, "c": 6.783, "beta": 91.23}, "sites": [["Tl", "2a", 0, 0, 0], ["Fe", "2c", 0, 0, 0.5], ["P", "4i", 0.3496, 0, 0.2661], ["O", "4i", 0.2333, 0, 0.4384], ["O", "4i", 0.263, 0, 0.0617], ["O", "8j", 0.0373, 0.2612, 0.7234]], "relaxed_in": "r²SCAN+U (U = 2.5 eV on Fe)", "starting_structure": "a calculated one, made by putting other elements into a structure from the Materials Project or the Crystallography Open Database and relaxing it with the learned potential PET-OMat"}, "values": {"sites": {"Tl": {"Vzz_1e21_V_per_m2": -29.7, "asymmetry": 0.68}, "Fe": {"Vzz_1e21_V_per_m2": -8.05, "asymmetry": 0.04}, "P": {"Vzz_1e21_V_per_m2": -1.08, "asymmetry": 0.24}, "O1": {"Vzz_1e21_V_per_m2": 9.9, "asymmetry": 0.34, "Vzz_axis": "towards a neighbouring P", "isotope": "17O", "quadrupole_coupling_size_MHz": 6.13, "highest_NQR_line_MHz": 1.8}, "O2": {"Vzz_1e21_V_per_m2": 11.2, "asymmetry": 0.8, "Vzz_axis": "at 28° to its shortest bond (to P)", "isotope": "17O", "quadrupole_coupling_size_MHz": 6.96, "highest_NQR_line_MHz": 1.9}, "O3": {"Vzz_1e21_V_per_m2": 9.03, "asymmetry": 0.94, "Vzz_axis": "towards a neighbouring P", "isotope": "17O", "quadrupole_coupling_size_MHz": 5.59, "highest_NQR_line_MHz": 1.49}}}, "ground_state": {"method": "r²SCAN+U", "program": "dft", "energy_above_hull_meV_per_atom": 0, "magnetic_order": "antiferromagnetic"}, "notes_on_the_results": {"notes": ["By Löwdin's projections, O1's p orbital along the axis of Vzz holds 1.57 electrons, and the two across it 1.79 each on average; O2's p orbital along the axis of Vzz holds 1.50 electrons, and the two across it 1.77 each on average; O3's p orbital along the axis of Vzz holds 1.55 electrons, and the two across it 1.78 each on average. These counts move charge from anions to cations, so they compare only between sites with like neighbours, and to about 0.03 electron. In our tests such counts followed large changes of a gradient, but not always those of about 10%.", "Where the asymmetry is near 1, Vzz's sign and axis say little."]}, "run_times": {"this_property": ["r²SCAN+U single point with electric field gradients (24 atoms, 144 k-points, spin-polarised): 43 s on 16 vCPUs (AMD EPYC).", "r²SCAN+U single point (24 atoms, 144 k-points, spin-polarised): 77 s on 16 vCPUs (Intel Xeon).", "Together these used 32 vCPU-minutes."]}}